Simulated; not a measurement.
{"formula": "LaAm3N4", "space_group": "Cmmm", "property": "orbital make-up of the electronic states", "method": {"name": "r²SCAN, with Löwdin's projections of the states", "program": "our DFT code", "known_error": "In our tests on 61 crystals, our DFT code and VASP agreed within 0.05 eV on a centre and 1 point on a share nine times in ten, but another choice of orbitals often changes a share by 10 to 60% of itself, and typically moves a centre by 0.1 eV, or by 0.3 for an early metal's d and 0.7 for a metal's p."}, "notes": ["Our DFT code projects the states on free atoms' orbitals, made orthogonal by Löwdin's method, and our own script averages over energy, so counts and shares are approximate.", "A shell's centre is the mean energy of the middle 80% of its filled states, over all its element's atoms, and its marks are the means around their 10% and 90% points. Its count includes its share of the bonds, so a formally empty shell has one too.", "What a shell has below the lowest energy that is counted, as in the 2s bands of N, O and F, is left out, so its count can be short.", "Energies are from the Fermi level, and states are counted down to −12 eV. A shell may have gaps between its marks, so its centre is a mean and needn't be a level. Weight in a distant band can pull a mark far out, and the centre too.", "In reality the 5f states of Am are much changed by spin–orbit coupling and by correlation, which are left out, so their figures are only a rough guide.", "Densities of states are of both spins, and are converged to about 5%, except beside narrow peaks and in dips. Those at the Fermi level are averaged over about 0.1 eV, so beside a steep edge they take in its tail.", "The rest of the states lies in shells that aren't named, such as most elements' outer s, or in no orbital, as between the atoms. Most metals' empty p shells aren't projected on, so their neighbours' counts and shares take in part of that weight.", "The d shells of La and Am are wide enough to take in part of the neighbours' states, so their weight in the filled states and at the Fermi level can be too high.", "The f shell of La is empty in the free atom, so its count is mixed in from other states, and its weight in the filled states and at the Fermi level depends much on the projection.", "The remaining notes are on the crystal's structure and ground state.", "Nearly all the compounds of Am from which the hull is built are copies of like elements' compounds, so a missing competing phase is likelier than usual.", "A partly filled 5f shell has several states in r²SCAN, and a calculation can end in one that is up to 0.1 eV per atom above the lowest, with another gap and another ranking of the magnetic orders. In our tests, r²SCAN's volumes for metals with moments on americium ran from 4 to 15% too large. In our tests against measurement, r²SCAN bound trivalent americium too weakly, by about 0.8 eV for each Am atom, and tetravalent by 0.4. So it can make americium divalent where it really isn't.", "The ground state's moments on americium are the spins alone, without the orbital moments that spin–orbit coupling brings. In trivalent americium, the usual kind, the orbital moment cancels the spin, so americium may really have no moment.", "DFT can miss strong correlation in the 5f bands of americium, so the real states at the Fermi level may be quite different.", "r²SCAN can give a metal moments that are too large, or that the real one lacks, and can choose the wrong order."], "caution": "The crystal's structure or ground state is in some doubt; see the notes after the results.", "values": {"filled_shells": {"La 5d": {"electrons_per_atom": 1.4, "centre_eV": -2.45, "lower_mark_eV": -3.9, "upper_mark_eV": -0.7}, "La 4f": {"electrons_per_atom": 0.2, "centre_eV": -2.16, "lower_mark_eV": -3.5, "upper_mark_eV": -0.6}, "Am 6d": {"electrons_per_atom": 1.4, "centre_eV": -2.5, "lower_mark_eV": -4.0, "upper_mark_eV": -0.7}, "Am 5f": {"electrons_per_atom": 6.3, "centre_eV": -0.78, "lower_mark_eV": -2.0, "upper_mark_eV": -0.3}, "N 2p": {"electrons_per_atom": 3.9, "centre_eV": -2.54, "lower_mark_eV": -3.8, "upper_mark_eV": -1.5}}, "states_at_the_fermi_level_per_eV_per_atom": 0.58, "mean_states_per_eV_per_atom_in_ranges_from_the_fermi_level": {"−1.5 to 0 eV": 1.59, "−0.3 to 0 eV": 0.98, "0 to 0.3 eV": 0.53, "0 to 1.5 eV": 0.38}, "shares_at_the_fermi_level_percent": {"Am 5f": 76, "N 2p": 9, "Am 6d": 9, "La 5d": 4, "the rest": 2}, "states_at_the_fermi_level_per_eV_per_atom_of_its_element": {"La 5d": 0.17, "La 4f": 0.018, "Am 6d": 0.13, "Am 5f": 1.18, "N 2p": 0.11}}, "structure": {"cell": {"a": 7.168, "b": 10.149, "c": 3.58}, "sites": [["La", "2a", 0, 0, 0], ["Am", "2b", 0.5, 0, 0], ["Am", "4f", 0.25, 0.25, 0.5], ["N", "4h", 0.2655, 0, 0.5], ["N", "4i", 0, 0.2584, 0]], "relaxed_in": "r²SCAN", "starting_structure": "a guess, made by putting other elements into another crystal's structure, with its cell estimated from like compounds, by learned potentials and a fit to DFT's volumes"}, "ground_state": {"method": "r²SCAN", "program": "our DFT code", "energy_above_hull_meV_per_atom": 25, "magnetic_order": "ferromagnetic"}, "notes_on_the_results": {"notes": ["Within 1.5 eV of the Fermi level the density of states, per eV and atom and averaged over about 0.1 eV, is highest (2.84) at −0.85 eV. It stays above half of that from −1.08 to −0.28 eV. Within 1.5 eV of the Fermi level it is lowest (0.24) at +0.95 eV.", "The remaining notes are on the crystal's structure and ground state.", "Spin–orbit coupling takes the ground state's density of states at the Fermi level from 0.58 to 0.97 per eV per atom. So large a change may come from a sharp peak, and is then unreliable."]}, "run_times": {"this_property": ["Our DFT code, r²SCAN single point with density of states (8 atoms, 360 k-points, 2,178-point k-mesh for the density of states, spin-polarised): 76 s on 16 vCPUs (Intel Xeon)."]}}